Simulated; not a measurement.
{"formula": "GeNTe", "space_group": "C2/m", "property": "orbital make-up of the electronic states", "method": {"name": "r²SCAN+rVV10, with Löwdin's projections of the states", "program": "our DFT code", "known_error": "In our tests on 61 crystals, our DFT code and VASP agreed within 0.05 eV on a centre and 1 point on a share nine times in ten, but another choice of orbitals often changes a share by 10 to 60% of itself, and typically moves a centre by 0.1 eV, or by 0.3 for an early metal's d and 0.7 for a metal's p."}, "notes": ["Our DFT code projects the states on free atoms' orbitals, made orthogonal by Löwdin's method, and our own script averages over energy, so counts and shares are approximate.", "A shell's centre is the mean energy of the middle 80% of its filled states, over all its element's atoms, and its marks are the means around their 10% and 90% points. Its count includes its share of the bonds, so a formally empty shell has one too.", "What a shell has below the lowest energy that is counted, as in the 2s bands of N, O and F, is left out, so its count can be short.", "Energies are from the valence-band top, and states are counted down to −12 eV, or −17 for Ge 4s and Te 5s. A shell may have gaps between its marks, so its centre is a mean and needn't be a level. Weight in a distant band can pull a mark far out, and the centre too.", "The shares of the highest filled and the lowest empty state are means over any states that are degenerate with them. Those within 0.3 eV can differ, since a flatter band nearby can outweigh that state.", "The rest of the states lies in shells that aren't named, such as most elements' outer s, or in no orbital, as between the atoms.", "These states are calculated without spin–orbit coupling, which would split Te 5p."], "caution": "The crystal's structure or ground state is in some doubt; see the notes after the results.", "values": {"filled_shells": {"Ge 4s": {"electrons_per_atom": 1.9, "centre_eV": -7.64, "lower_mark_eV": -11.5, "upper_mark_eV": -1.6}, "Ge 4p": {"electrons_per_atom": 2.0, "centre_eV": -3.49, "lower_mark_eV": -8.2, "upper_mark_eV": -1.5}, "N 2p": {"electrons_per_atom": 3.0, "centre_eV": -7.93, "lower_mark_eV": -9.8, "upper_mark_eV": -6.7}, "Te 5s": {"electrons_per_atom": 1.8, "centre_eV": -11.49, "lower_mark_eV": -13.1, "upper_mark_eV": -6.8}, "Te 5p": {"electrons_per_atom": 4.1, "centre_eV": -3.09, "lower_mark_eV": -6.9, "upper_mark_eV": -1.1}}, "shares_within_0.3_eV_of_the_valence_band_top_percent": {"Te 5p": 59, "Ge 4s": 26, "Ge 4p": 10, "N 2p": 1, "Te 5s": 1, "the rest": 2}, "shares_within_0.3_eV_of_the_conduction_band_bottom_percent": {"Ge 4p": 89, "Te 5p": 4, "Te 5s": 3, "N 2p": 1, "the rest": 3}, "shares_of_the_highest_filled_state_percent": {"Te 5p": 64, "Ge 4s": 30, "Ge 4p": 4, "the rest": 2}, "shares_of_the_lowest_empty_state_percent": {"Ge 4p": 95, "Te 5p": 1, "N 2p": 1, "the rest": 3}}, "structure": {"cell": {"a": 5.959, "b": 5.957, "c": 9.375, "beta": 102.46}, "sites": [["Ge", "4i", 0.2071, 0, 0.3731], ["N", "4i", 0.0927, 0, 0.0229], ["Te", "4i", 0.3069, 0, 0.6674]], "relaxed_in": "r²SCAN+rVV10", "starting_structure": "a calculated one from the Alexandria database"}, "ground_state": {"method": "r²SCAN+rVV10", "program": "our DFT code", "energy_above_hull_meV_per_atom": 170, "magnetic_order": "none"}, "notes_on_the_results": {"notes": ["The remaining notes are on the crystal's structure and ground state.", "In r²SCAN+rVV10, a gap as narrow as this crystal's is often half the real one, or less."]}, "run_times": {"this_property": ["Our DFT code, r²SCAN+rVV10 single point with density of states (6 atoms, 196 k-points, 1,014-point k-mesh for the density of states): 14 s on 16 vCPUs (AMD EPYC)."]}}